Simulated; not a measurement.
{"formula": "CuNi3Se4", "space_group": "P-4m2", "property": "altermagnetism and spin splitting", "method": {"name": "r²SCAN", "program": "dft", "known_error": "Its classing of a given order agreed with a second analysis for all 137 antiferromagnets in our tests, so it is as sure as the calculated order and structure."}, "notes": ["The remaining notes are on the crystal's structure and ground state.", "Without a U, r²SCAN can turn an insulating sulfide or selenide with moments into a metal, as r²SCAN did GaV₄S₈ in our tests, though most such metals had no gap in HSE06 either."], "caution": "The crystal's structure or ground state is in some doubt; see the notes after the results.", "values": {"is_altermagnet": false, "largest_spin_moment_within_a_sphere_μB": 0.69, "best_other_order_less_best_altermagnet_meV_per_magnetic_atom": -14}, "structure": {"cell": {"a": 3.775, "c": 10.706}, "sites": [["Cu", "1a", 0, 0, 0], ["Ni", "1d", 0, 0, 0.5], ["Ni", "2f", 0.5, 0.5, 0.2554], ["Se", "2g", 0, 0.5, 0.1331], ["Se", "2g", 0, 0.5, 0.6214]], "relaxed_in": "r²SCAN", "starting_structure": "a calculated one from the Alexandria database"}, "ground_state": {"method": "r²SCAN", "program": "dft", "energy_above_hull_meV_per_atom": 93, "magnetic_order": "antiferromagnetic"}, "notes_on_the_results": {"notes": ["In the calculated order, spins are opposed in all of the Ni2–Ni2 pairs at 3.77 Å and in all at 5.24 Å. An element's sites are numbered as they come in the structure. The real crystal's pattern can be another.", "It isn't an altermagnet, since a translation takes one spin's atoms to the other's, which makes the two spins' bands the same at every k-point. Of the orders that were searched, the best altermagnet lies 14 meV per magnetic atom higher. That compares the best order of each sort on the structure and k-points of the search's rougher runs, and so leaves out what each gains by relaxing.", "The remaining notes are on the crystal's structure and ground state.", "Only some starts reach its moments, and DFT often gives such a metal moments that the real one lacks, so this one's may not be real."]}}